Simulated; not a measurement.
{"fragment": "Ni(CH2CCH2)", "formula": "NiC3H4", "face": "δ-Ni₂Si(100)", "about": "Part of a network of reactions for the thermal atomic layer deposition of Ni2Si on itself. The slab was cut from the crystal at rev-vdW-DF2's lattice (a = 5.016, b = 3.715, c = 7.040 Å), and is 6.9 Å thick, with its lowest 44% of atoms held and Ni outermost. In rev-vdW-DF2 it had the lowest surface energy, by only 1 to 3%, of 57 endings of 9 low-index faces that aren't polar, each in its smallest cell, at chemical potentials midway between those of the film's equilibria with its two neighbouring solids. In rev-vdW-DF2's tests of this slab with Cl, CO and an adatom, a finer k-mesh than the energies' moved an energy of adsorption by up to 0.007 eV (0.5%), a wider cell (where the site was the same) by 0.009 eV (0.7%), and more held layers by 0.07 eV (5.0%), where the percentages are of those energies' mean size. The film is taken to be this form of the crystal, though it may grow in another, or be amorphous.", "method": "Plane-wave PAW DFT. rev-vdW-DF2 made the structures and vibrations, from starts that learned potentials proposed, and r²SCAN+rVV10, optB88-vdW and RPBE are single points on those structures. optB88-vdW is close kin to rev-vdW-DF2, so their agreement shows little, and RPBE has no dispersion, so it binds large fragments too weakly. A star marks what is adsorbed. Each fragment is alone in its cell on a clean face, where a film that grows is crowded and rough. Energies are electronic, with no zero-point energy unless they say so. The slab is Ni48Si24, with its lowest 32 atoms held, in a cell of 1.05 nm² by 22.5 Å, with a dipole correction. Its k-mesh is 2×2 shifted for structures and 3×3 for energies, which are extrapolated from a Gaussian smearing of 0.2 eV. Each energy had a search for lower electronic states. rev-vdW-DF2's also tested for a magnet, and the other methods have spin only where it found one. Free molecules and solids were relaxed in rev-vdW-DF2 too, in cells and meshes of their own, and each method has one cutoff for them and the slab. Atoms count as bonded within 1.22 times the sum of their covalent radii plus 0.1 Å, and hollows of different stacking aren't told apart. Wavenumbers are with the slab held still, so by the reduced mass the stretch of a bond to one of its atoms is too low, by up to about half where that atom is much the lighter.", "search": "The learned potential PET-MAD relaxed 112 starts, which were made by docking it at random sites. It then tried 64 changes to the lowest. Another learned potential relaxed 144 more starts. DFT relaxed 5 of the proposed structures.", "known_errors": ["Against 9 binding energies of H, O and small molecules on Ru, Rh and Ir, derived from measurements, the mean absolute error was 0.33 eV (29% of the mean size) in rev-vdW-DF2, 0.49 (43%) in r²SCAN+rVV10, 0.33 (29%) in optB88-vdW and 0.29 (25%) in RPBE. In rev-vdW-DF2, all of them were too strong. RPBE's error is mostly that of NH₃ and two alkanes, which it binds too weakly or not at all. In rev-vdW-DF2, 7 differences between them of over 0.2 eV (0.61 on average) were 25% off, and 100% had the right sign. So rev-vdW-DF2 missed our pass mark (0.2 eV and 25%, with differences under 50% off and 85% right in sign). Trends between faces are barely tested. No measured case had a halogen, a precursor or a large ligand, or was on Mo or a compound.", "In all 26 whole reactions that were checked against tabulated enthalpies (of metal halides, carbonyls and RuO₄), all four methods put the way from the gaseous precursor to the film too far uphill, by a mean 1.6 to 1.9 eV a molecule (47% to 57% of the mean size). Their spread doesn't show this error, and how it's shared among the steps is unknown.", "A random 75 early fragments were searched again, about three times as hard and from another seed. In rev-vdW-DF2 that found a state over 0.1 eV lower (3% of a mean formation energy) in 6 of them, by at most 0.8 eV. The larger ones among them had had about 50 to 65 starts on PET-MAD, where later ones have 112."], "first_starts_that_became_something_else_on_PET-MAD": {"Ni* + CH2CCH2*": 1}, "formation_energy_eV": {"reaction": "Ni(solid) + 3 CH4(g) → Ni(CH2CCH2)* + 4 H2(g)", "rev-vdW-DF2": 2.9, "r²SCAN+rVV10": 3.15, "optB88-vdW": 3.02, "RPBE": 3.87, "range": "0.97 eV, 30% of their mean size (0.25 eV without RPBE)", "signs": "agree"}, "in_rev-vdW-DF2": {"bonded": "Ni to 4 Ni and 2 Si; C to 1 Ni (×3); H to 1 Ni", "bonds_to_the_slab_Å": {"Ni1–Si(s)": [2.29, 2.3], "Ni1–Ni(s)": [2.42, 2.65, 2.72, 2.77], "C2–Ni(s)": [2.19], "H4–Ni(s)": [1.72], "C5–Ni(s)": [2.0], "C6–Ni(s)": [2.12]}, "own_bonds_Å": {"Ni1–C2": 2.05, "C2–H3": 1.1, "C2–H4": 1.16, "Ni1–C5": 1.92, "C2–C5": 1.41, "C5–C6": 1.38, "C6–H7": 1.09, "C6–H8": 1.09}, "bader_charge_e": -0.26, "bader_charges_e": {"Ni1": 0.1, "C2": -0.18, "H3": 0.06, "H4": 0.02, "C5": -0.29, "C6": -0.07, "H7": 0.06, "H8": 0.05}, "work_function_eV": {"clean": 4.95, "with_it": 4.45}, "d_band_centre_of_the_bonded_atoms_when_clean_eV": -1.56, "largest_move_of_a_slab_atom_Å": 0.27, "wavenumbers_cm-1": "84 132 165 190 225 231 293 331 404 482 631 705 847 921 933 1004 1075 1355 1406 1565 2328 3009 3013 3102", "poses_and_their_eV_above_it_on_the_structures_mesh": [["Ni to 4 Ni and 2 Si; C to 1 Ni (×3); H to 1 Ni", 0.0], ["Ni to 2 Ni and 2 Si; C to 1 Ni (×2)", 0.08], ["Ni to 2 Ni and 2 Si; C to 1 Ni (×2)", 0.12], ["Ni to 4 Ni and 2 Si; C to 1 Ni (×2); C to 2 Ni and 1 Si", 0.16]], "structure_Å": "Ni1 0.00 0.00 0.52; C2 0.54 1.47 1.84; H3 -0.08 1.48 2.75; H4 0.89 2.54 1.60; C5 1.48 0.43 1.67; C6 2.61 -0.18 2.17; H7 2.78 -1.25 2.09; H8 3.23 0.36 2.90; Ni(s) -0.86 -0.92 -1.81; Ni(s) 0.88 0.89 -1.56; Si(s) -1.50 1.22 -0.72; Si(s) 1.31 -1.41 -0.74; Ni(s) 0.15 2.68 0.05; Ni(s) 2.72 0.30 0.11"}, "run_times": ["a search for a fragment's poses with the learned potential PET-MAD (80 atoms): 465 s on 16 vCPUs (AMD EPYC).", "relaxations with a learned potential, and not DFT (80 atoms): 21 s on one shared H100.", "rev-vdW-DF2 relaxation of a slab, 6 runs (72 to 80 atoms): 23 to 394 s each on 16 vCPUs (AMD EPYC, Intel Xeon).", "rev-vdW-DF2 single point on a slab, with a search for lower electronic states, 4 runs (72 to 80 atoms): 21 to 385 s each on 16 vCPUs (AMD EPYC).", "r²SCAN+rVV10 single point on a slab, with a search for lower electronic states, 2 runs (72 to 80 atoms): 89 to 141 s each on 16 vCPUs (AMD EPYC).", "optB88-vdW single point on a slab, with a search for lower electronic states, 2 runs (72 to 80 atoms): 32 to 48 s each on 16 vCPUs (AMD EPYC).", "RPBE single point on a slab, with a search for lower electronic states, 2 runs (72 to 80 atoms): 26 to 43 s each on 16 vCPUs (AMD EPYC).", "rev-vdW-DF2 force constants of an adsorbate by finite differences in the DFT code, 2 runs (80 atoms): 387 to 530 s each on 16 vCPUs (AMD EPYC, Intel Xeon)."]}